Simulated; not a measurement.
{"material": "amorphous Ge₁₈Te₇₂Se₁₀", "family": "infrared chalcogenide glasses", "design": {"base": "Te", "second": "Se", "second_percent": 10, "third": "Ge", "third_percent": 18, "fourth": null, "fourth_percent": 0}, "nominal_atomic_percent": {"Ge": 18.0, "Se": 10.0, "Te": 72.0}, "method": "One cell of this glass, which learned potentials quenched from the melt and DFT then relaxed. One cell's values scatter about the glass's. The melts were cooled under a load, which was chosen to bring six trial glasses near their measured densities. So fast a quench leaves more disorder than a real glass has, and the composition may really crystallise or unmix. VASP then calculated the cells in r²SCAN+rVV10 at one k-point, without spin. A cell counts as relaxed if no force is over 0.15 eV/Å. A learned potential proposes how the ions follow a strain or a field, and directions in which it slides are pinned. That can leave one cell's modulus a fifth too high. The moduli are Voigt's averages, an upper bound. Neighbours are counted within 0.4 Å of the sum of their covalent radii but not across four-membered rings, and their means are over the atoms. The mean bond length averages each kind of bond's median. The formation energy is from the elements' crystals and molecules, whose runs had their own cutoff and k-meshes, with no correction. The electrons' responses are plain r²SCAN's. The spectrum is of independent electrons on a finer mesh, with the empty bands raised by HSE06's shift. Tauc's line is fitted where α is 100,000 to 400,000 per cm. The index is at 1550 nm, from that spectrum alone. The index leaves out the defects' absorption, below the Tauc gap or under 0.25 eV in r²SCAN. A nearly gapless cell's index can be a fifth from the others'.", "check_against_measurements": {"summary": "Against measurements on chalcogenide films and glasses, this method's mean error, and its root-mean-square error in a change, were: density 3% low and 4% (32 cases, and 1 with no value); Young's modulus 14% low and 20% (32 cases); index 7% high and 11% (18 cases); dielectric constant κ 4% high and 24% (8 cases, and 2 with no value); Tauc gap 22% low and 29% (27 cases). Over amorphous materials of all sorts, they were 1% high and 2% for 50 bond lengths, and 1% high and 13% for 53 coordination numbers. Between like materials the Tauc gap did no better than predicting no change. There were too few cases to judge dielectric constant κ. No formation energy or thermal conductivity was compared.", "properties": {"density": {"bar": "met", "least_change_taken_as_resolved": "10%"}, "Young's modulus": {"bar": "missed, with an error in a change of 20%, against a bar of 13% and 44% for predicting no change", "least_change_taken_as_resolved": "22%"}, "refractive index": {"bar": "missed, with an error in a change of 11%, against a bar of 3.5% and 22% for predicting no change", "least_change_taken_as_resolved": "13%"}, "mean bond length": {"bar": "missed, with an error in a change of 2.7% among films, against a bar of 2% and 22% for predicting no change", "least_change_taken_as_resolved": "4%"}, "mean coordination number": {"bar": "missed, with an error in a change of 13% (15% among films), against a bar of 10% and 69% for predicting no change", "least_change_taken_as_resolved": "17%"}}, "failed": {"Tauc gap, between like materials": "an error in a change of 29%, against a bar of 9% and 24% for predicting no change"}}, "atoms_in_the_cell": {"Ge": 18, "Se": 10, "Te": 72}, "density_g_per_cm3": 5.246, "youngs_modulus_gpa": 17.285, "mean_coordination": 2.56, "mean_bond_length_angstrom": 2.691, "formation_energy_ev_per_atom": 0.045, "bulk_modulus_gpa": 13.85, "shear_modulus_gpa": 6.689, "failures": [], "structure_from_the_learned_potential": {"cubic_cell_side_angstrom": 15.101, "positions_angstrom": {"Ge": [[4.618, 15.016, 1.838], [10.145, 1.673, 0.31], [14.435, 13.098, 2.033], [3.271, 8.889, 12.816], [12.192, 8.306, 10.11], [5.972, 12.348, 2.875], [8.725, 10.746, 11.994], [6.287, 9.871, 5.616], [7.641, 9.317, 8.374], [3.099, 11.687, 10.092], [7.959, 4.603, 0.19], [7.345, 0.819, 10.845], [0.069, 13.571, 9.406], [7.692, 1.633, 6.442], [5.437, 3.082, 4.021], [5.608, 2.375, 7.545], [1.415, 0.635, 0.39], [4.833, 11.028, 14.517]], "Se": [[5.251, 10.419, 1.697], [6.037, 11.002, 7.741], [14.179, 14.99, 3.462], [5.557, 9.021, 13.501], [1.346, 12.779, 11.271], [7.55, 1.994, 4.087], [3.379, 14.479, 14.999], [6.734, 7.972, 10.116], [7.302, 7.884, 6.474], [6.776, 14.02, 1.354]], "Te": [[2.319, 6.546, 13.434], [10.547, 2.351, 12.902], [15.036, 1.913, 8.371], [13.663, 2.357, 13.327], [13.243, 3.529, 6.011], [3.888, 5.616, 11.226], [5.201, 0.328, 9.122], [12.728, 4.501, 9.572], [5.685, 5.642, 14.726], [0.08, 7.941, 7.691], [9.291, 10.767, 14.613], [14.669, 9.504, 1.512], [1.392, 2.655, 13.839], [9.743, 14.339, 3.538], [12.777, 8.169, 14.055], [12.437, 8.661, 7.554], [2.273, 10.924, 14.097], [13.715, 0.444, 10.434], [12.037, 14.785, 6.912], [11.35, 1.621, 5.009], [12.951, 10.861, 13.396], [8.115, 3.33, 9.92], [6.007, 13.07, 13.383], [1.639, 14.584, 7.591], [7.996, 8.446, 2.806], [0.092, 8.837, 5.052], [1.23, 11.473, 2.786], [5.81, 4.801, 8.353], [3.263, 1.367, 10.982], [4.309, 2.508, 1.746], [0.812, 5.893, 4.628], [14.04, 5.206, 11.868], [10.154, 8.216, 0.01], [10.522, 6.31, 10.352], [5.614, 12.163, 10.779], [9.98, 6.319, 5.735], [4.056, 13.704, 4.021], [2.803, 11.958, 7.526], [9.647, 2.915, 7.603], [14.599, 7.857, 10.97], [8.288, 5.509, 2.676], [12.06, 14.057, 12.904], [9.826, 5.005, 13.448], [10.412, 8.565, 4.189], [14.772, 11.719, 5.754], [3.58, 8.174, 7.095], [2.017, 3.356, 9.658], [11.346, 10.669, 11.013], [11.137, 3.504, 1.891], [3.718, 2.184, 5.766], [1.614, 5.521, 2.042], [7.58, 2.037, 0.42], [8.491, 7.896, 11.947], [3.572, 5.465, 6.438], [2.087, 8.096, 1.17], [2.823, 9.093, 10.288], [5.658, 5.666, 4.139], [3.953, 9.257, 4.573], [11.99, 12.863, 4.778], [12.423, 5.637, 4.502], [9.889, 10.513, 8.245], [5.157, 3.723, 12.79], [1.26, 1.198, 2.942], [8.001, 11.329, 4.195], [14.827, 13.939, 14.711], [8.923, 14.241, 9.465], [13.643, 3.72, 0.709], [12.358, 11.527, 1.969], [13.577, 11.792, 8.314], [10.857, 14.338, 0.907], [7.722, 14.21, 6.761], [9.402, 13.632, 12.36]]}}, "structure_relaxed_by_dft": {"cubic_cell_side_angstrom": 15.286, "positions_angstrom": {"Ge": [[4.603, 15.233, 1.671], [10.256, 1.477, 0.306], [14.588, 13.01, 2.078], [3.42, 9.106, 12.974], [12.349, 8.365, 10.343], [5.827, 12.533, 3.103], [8.91, 10.924, 11.865], [6.462, 10.217, 5.763], [7.855, 9.442, 8.392], [3.06, 12.088, 10.47], [8.076, 4.39, 0.183], [7.154, 0.93, 10.72], [15.212, 13.789, 9.68], [7.588, 1.628, 6.264], [5.533, 3.236, 3.72], [5.575, 2.589, 7.329], [1.382, 0.411, 0.416], [5.135, 11.127, 14.821]], "Se": [[5.71, 10.486, 1.765], [6.234, 11.182, 7.961], [14.335, 14.693, 3.761], [5.769, 9.261, 13.476], [1.327, 13.271, 11.579], [7.433, 1.815, 3.895], [3.384, 14.582, 15.019], [6.83, 7.984, 9.97], [7.535, 8.164, 6.371], [6.725, 14.137, 1.511]], "Te": [[2.536, 6.734, 13.595], [10.84, 2.196, 13.116], [15.011, 2.351, 8.853], [13.868, 2.202, 13.612], [13.397, 3.564, 6.093], [4.081, 5.829, 11.352], [5.059, 0.544, 8.95], [12.995, 4.141, 9.881], [5.915, 5.669, 14.875], [0.03, 7.91, 7.971], [9.239, 10.868, 14.557], [14.985, 9.372, 1.661], [1.376, 2.611, 14.34], [9.979, 14.497, 3.434], [12.477, 8.018, 14.385], [12.577, 8.781, 7.777], [2.54, 11.013, 14.494], [13.58, 0.367, 10.694], [12.205, 14.909, 7.007], [11.606, 1.529, 5.032], [13.004, 10.596, 13.804], [8.172, 3.429, 9.653], [6.113, 13.338, 13.749], [1.447, 14.886, 7.847], [9.039, 9.674, 2.76], [0.156, 9.017, 5.394], [1.242, 11.426, 2.845], [6.03, 4.829, 8.531], [3.354, 1.716, 11.017], [4.403, 2.549, 1.446], [1.019, 6.001, 5.01], [14.086, 5.036, 12.206], [9.702, 8.236, 15.145], [10.503, 6.528, 10.402], [5.571, 12.604, 11.11], [10.228, 6.52, 5.513], [3.48, 14.084, 3.74], [2.945, 12.547, 7.872], [9.725, 2.785, 7.216], [14.685, 7.678, 11.267], [8.701, 5.285, 2.594], [12.091, 14.162, 12.809], [9.927, 4.809, 13.632], [11.155, 8.857, 4.251], [14.913, 11.811, 6.051], [3.622, 8.625, 7.207], [1.997, 3.802, 9.974], [11.641, 10.765, 11.288], [11.265, 3.252, 1.978], [3.716, 2.66, 5.535], [1.721, 5.557, 2.382], [7.688, 1.816, 0.209], [8.509, 7.761, 11.887], [3.571, 6.037, 6.32], [2.242, 8.077, 1.325], [2.622, 9.487, 10.53], [6.16, 5.781, 3.625], [4.123, 9.786, 4.739], [12.235, 12.952, 4.856], [12.597, 5.532, 4.363], [10.113, 10.628, 8.383], [5.282, 3.839, 12.851], [1.271, 0.797, 3.045], [8.128, 11.833, 4.519], [14.818, 14.044, 14.984], [8.688, 14.371, 9.493], [13.91, 3.241, 0.957], [12.54, 11.442, 2.114], [13.898, 11.715, 8.68], [10.97, 14.316, 0.842], [7.235, 14.421, 6.815], [9.364, 13.758, 12.292]]}}, "run_times": ["melt and quench on a learned NEP in LAMMPS, and an anneal on PET-MAD-S 1.6, 6 runs (100 atoms): 1,049 to 1,651 s each on 4 vCPUs (AMD EPYC).", "r²SCAN+rVV10 relaxation in VASP, 6 runs (100 atoms): 748 to 3,063 s each on 16 vCPUs (AMD EPYC).", "r²SCAN response to a field in VASP, 2 runs (100 atoms): 3,030 to 4,149 s each on 16 vCPUs (AMD EPYC).", "r²SCAN+rVV10 force constants in VASP, 2 runs (100 atoms): 783 to 838 s each on 16 vCPUs (AMD EPYC).", "r²SCAN+rVV10 elastic constants in VASP, 5 runs (100 atoms): 782 to 2,331 s each on 16 vCPUs (AMD EPYC, Intel Xeon).", "HSE06 levels in VASP, 3 runs (100 atoms): 196 to 269 s each on 16 vCPUs (AMD EPYC).", "r²SCAN optical spectrum in VASP, 3 runs (100 atoms): 587 to 834 s each on 16 vCPUs (AMD EPYC, Intel Xeon).", "r²SCAN response to a field in VASP, with no result: 11,833 s on 16 vCPUs (Intel Xeon)."]}